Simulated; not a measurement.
{"formula": "Mn4In4Se5S5", "space_group": "Cm", "property": "refractive index and optical absorption", "method": {"name": "r²SCAN+rVV10 by independent particles, moved to HSE06's gap, without excitons, local fields, phonons or spin–orbit coupling", "program": "dft", "known_error": "We have no test on magnets, and in our tests on 54 other crystals with direct gaps over 1.2 eV, it missed the refractive index measured below the gap by 3% on average."}, "notes": ["Spin–orbit coupling, which is left out, may change the gap and this spectrum.", "HSE06 can hold up moments and open a false gap in a compound that is really a metal, as many with one d electron or a mixed valence are.", "The onsets share the error of HSE06's gap. In our tests on eight chalcogenides of divalent manganese, HSE06 missed the measured gap by 0.3 eV on average, and was about 1 eV too narrow in the one oxide.", "The remaining notes are on the crystal's structure and ground state.", "Without a U, the gap in r²SCAN+rVV10 of a compound with moments on an open d shell can be several times too narrow.", "r²SCAN+rVV10 can choose the wrong magnetic order, or give one to a crystal that really has none."], "caution": "Some of these results are doubtful; see the notes after them.", "values": {"refractive_index_at_long_wavelengths": 2.61, "electronic_permittivity": 6.82, "refractive_index_at_589_nm": 2.87, "refractive_index_at_589_nm_by_polarisation": {"along b": 2.79, "along c": 2.79, "perpendicular to the bc plane": 3.02}, "birefringence_at_long_wavelengths": 0.163, "birefringence_at_589_nm": 0.229, "abbe_number": null, "onset_of_direct_absorption_at_1_per_μm_eV": 2.27, "onset_above_band_gap_eV": 1.08, "onset_of_direct_absorption_at_10_per_μm_eV": 2.87, "direct_absorption_at_589_nm_per_μm": 0.51, "efficiency_of_an_ideal_solar_cell_0.5_μm_thick_by_direct_absorption_percent": 11.9}, "structure": {"cell": {"a": 32.745, "b": 3.914, "c": 6.778, "beta": 101.95}, "sites": [["Mn", "2a", 0, 0, 0], ["Mn", "2a", 0.0892, 0, 0.7508], ["Mn", "2a", 0.4994, 0, 0.5045], ["Mn", "2a", 0.5883, 0, 0.2667], ["In", "2a", 0.2081, 0, 0.2109], ["In", "2a", 0.387, 0, 0.0559], ["In", "2a", 0.7037, 0, 0.704], ["In", "2a", 0.8859, 0, 0.5551], ["Se", "2a", 0.1304, 0, 0.1333], ["Se", "2a", 0.2455, 0, 0.9079], ["Se", "2a", 0.3457, 0, 0.3467], ["Se", "2a", 0.7476, 0, 0.4221], ["Se", "2a", 0.8461, 0, 0.85], ["S", "2a", 0.0444, 0, 0.381], ["S", "2a", 0.4614, 0, 0.1307], ["S", "2a", 0.5445, 0, 0.8784], ["S", "2a", 0.6291, 0, 0.6322], ["S", "2a", 0.9605, 0, 0.6296]], "relaxed_in": "r²SCAN+rVV10", "starting_structure": "a calculated one from the Materials Project"}, "ground_state": {"method": "r²SCAN+rVV10", "program": "dft", "energy_above_hull_meV_per_atom": 46, "magnetic_order": "ferrimagnetic"}, "notes_on_the_results": {"notes": ["Every transition is moved up by 0.63 eV, which makes the least direct gap 1.19 eV, as in HSE06. That is also its band gap.", "The transition across r²SCAN+rVV10's least direct gap, at Γ, is weak: its Kane energy 2|p|²/m is 0.03 eV, as a mean over polarisations. The first transition at that point whose mean Kane energy is 1 eV or more lies 1.25 eV higher.", "Direct absorption that is under 1 per μm, but can still matter in a thick piece, begins at the least direct gap of 1.19 eV.", "Some polarisation reaches 1 per μm at 2.23 eV, and at 2.44 eV all of them do, a spread of 0.21 eV. The first polarisation lies along c and the last perpendicular to the bc plane, 89° apart.", "Up to 8 eV, the mean ε₂, smoothed by 0.1 eV, has a peak of 10 at 5.2 eV.", "Light of 589 nm lies above the direct gap, so the index there is the real part of a complex one, which we haven't tested and which can change fast with the wavelength. The mean index rises by 0.2587 from 656 to 486 nm, for an Abbe number of 7.2, which doesn't count, since the crystal absorbs at or near those wavelengths.", "Sunlight (AM1.5G) offers 40.4 mA/cm² above the band gap of 1.19 eV, of which a film 500 nm thick on a mirror, with no reflection at its front, absorbs 14.8. With only the radiative loss of a perfect absorber with that gap, a film's efficiency would be 11.9%. That is as uncertain as the absorption near the edge.", "The shift exceeds the gap that it corrects, so the strength of the absorption near the edge is uncertain. Where that absorption is strong, the index is uncertain too, even at long wavelengths. In a magnet one shift for all transitions is crude, and those within an ion's own shell, which colour many such crystals, are missing. Local fields would lower the index and the absorption most for light polarised perpendicular to its layers. In our tests on four layered semiconductors, that index less the one within the layers was 0.2 to 0.6 too high, so a large birefringence may be half the real one, and a small one many times too small or of the wrong sign.", "The remaining notes are on the crystal's structure and ground state.", "Its opposed Mn moments are equal, as in an antiferromagnet, and it counts as ferrimagnetic only because no symmetry relates their sites."]}, "run_times": {"this_property": ["HSE06 single point with band energies (18 atoms, 36 k-points, bands at 3 k-points, spin-polarised): 96 s on 16 vCPUs (AMD EPYC).", "r²SCAN+rVV10 single point with independent-particle optics (18 atoms, 100 k-points, 210 bands, k·p interpolation between the k-points, spin-polarised): 2.1 min on 16 vCPUs (AMD EPYC).", "r²SCAN+rVV10 single point with independent-particle optics (18 atoms, 100 k-points, 1 k-point for the optics, 47 empty bands, spin-polarised): 75 s on 16 vCPUs (AMD EPYC).", "Together these used 79 vCPU-minutes."]}}